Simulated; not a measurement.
{"material": "amorphous Zr₅₈Pb₃₇Ba₅ oxide", "nominal_atomic_percent": {"Ba": 1.94, "O": 61.24, "Pb": 14.34, "Zr": 22.48}, "how_its_cells_were_made": "The learned potential PET-MAD-S 1.6 cooled 6 melts of about 98 atoms (starting temperature 3900 to 4400 K) at 85 to 97 K/ps, with its pressure corrected to DFT's, to 45% of their starting temperature, and then to 300 K in a few ps. VASP, in r²SCAN+rVV10 without spin, then relaxed each glass's atoms and volume at 0 K. Springs kept the hot anions from pairing. So fast a quench leaves more disorder than a real glass has, and the composition may really crystallise or unmix.", "cell": "Number 1 of 6. One cell's values scatter about the glass's.", "atoms_in_the_cell": {"Ba": 2, "O": 60, "Pb": 14, "Zr": 22}, "structure": {"method": "A learned potential's quench, last relaxed in r²SCAN+rVV10 by our DFT code.", "cubic_cell_side_angstrom": 11.553, "positions_angstrom": {"Ba": [[2.72, 6.58, 0.55], [5.05, 10.55, 0.81]], "O": [[1.4, 2.95, 4.5], [5.75, 7.65, 7.67], [8.45, 10.91, 10.62], [0.07, 3.22, 8.1], [9.28, 1.14, 3.32], [5.0, 10.18, 6.52], [4.38, 1.9, 6.83], [4.85, 4.85, 4.85], [4.52, 8.04, 4.87], [0.62, 9.34, 2.49], [11.43, 5.28, 10.87], [7.53, 8.63, 9.36], [1.76, 5.87, 4.97], [8.72, 4.64, 7.29], [2.89, 1.44, 0.93], [10.47, 2.18, 5.98], [2.81, 4.87, 2.5], [6.77, 0.17, 8.28], [3.0, 7.13, 7.04], [0.11, 6.25, 2.39], [7.01, 11.05, 4.58], [7.14, 0.41, 1.66], [4.79, 4.78, 7.52], [6.24, 5.58, 9.68], [0.02, 11.44, 0.7], [3.29, 10.81, 3.02], [8.16, 9.34, 1.27], [10.47, 8.18, 0.77], [10.76, 9.92, 10.26], [1.88, 1.09, 7.1], [6.47, 9.14, 3.07], [1.26, 7.95, 10.52], [3.62, 2.86, 9.75], [4.32, 4.56, 0.03], [5.3, 7.87, 0.67], [5.14, 9.5, 9.86], [7.66, 9.47, 6.65], [11.33, 3.34, 2.33], [4.0, 6.95, 9.89], [9.03, 1.93, 11.13], [9.63, 0.73, 8.62], [10.65, 4.45, 4.65], [5.75, 1.31, 11.01], [2.1, 5.22, 9.38], [0.67, 8.31, 7.93], [7.74, 7.16, 11.49], [1.81, 9.3, 5.21], [11.5, 5.94, 7.28], [2.37, 10.09, 0.57], [6.25, 5.81, 2.52], [9.78, 9.82, 3.63], [9.99, 7.43, 9.58], [0.59, 0.41, 3.61], [6.87, 7.04, 5.35], [11.05, 11.04, 6.3], [8.74, 6.95, 2.91], [11.17, 8.03, 4.85], [7.07, 2.83, 8.94], [0.51, 0.84, 9.54], [5.27, 2.86, 2.1]], "Pb": [[7.84, 5.37, 4.23], [10.16, 5.04, 1.09], [2.92, 8.71, 8.82], [3.48, 0.06, 5.43], [2.93, 8.61, 3.34], [2.5, 3.39, 6.51], [3.59, 0.88, 8.69], [8.05, 7.19, 7.39], [1.08, 3.37, 10.24], [8.32, 0.28, 6.32], [6.22, 3.14, 6.8], [7.97, 2.35, 1.78], [10.3, 9.41, 8.01], [8.24, 4.55, 9.64]], "Zr": [[4.15, 4.93, 9.46], [8.07, 10.75, 2.89], [7.0, 7.61, 1.79], [0.21, 6.6, 9.34], [1.81, 0.05, 1.86], [11.44, 1.19, 7.62], [7.46, 1.1, 9.94], [10.52, 7.93, 2.84], [0.49, 9.4, 0.25], [4.38, 2.56, 0.24], [1.04, 4.73, 3.52], [8.92, 8.85, 10.95], [1.12, 7.35, 6.13], [10.99, 2.15, 3.95], [10.39, 0.42, 10.6], [0.05, 10.19, 4.56], [10.51, 4.24, 6.64], [5.96, 7.51, 10.29], [6.24, 9.14, 5.11], [4.73, 4.58, 2.9], [6.17, 9.83, 8.17], [4.73, 6.52, 6.23]]}}, "density": {"method": "The volume that VASP's r²SCAN+rVV10 gave after the learned potential's quench.", "known_error": "It was 4% from the measured density (root mean square) in 45 oxide glasses and dense films.", "g_per_cm3": 6.61}, "thermal_conductivity": {"method": "Calculated by the harmonic theory of Allen and Feldman, in r²SCAN+rVV10 without spin, by our plane-wave PAW DFT code. That relaxed the cell's atoms again at its volume, to 0.003 eV/Å, and found its force constants by perturbation theory, at 500 eV and Γ. They were interpolated to 4×4×4 wavevectors, with the long-ranged forces of the Born charges. A mode's diffusivity sums its couplings to the others by the heat flux, and we gave that sum's delta function a Gaussian's standard deviation of 0.93 meV, which is four spacings of the lower half of the modes. The modes have Bose–Einstein statistics, and the structure is frozen at every temperature. Anharmonicity, the long free paths of sound waves, any electrons' heat and a film's interfaces are left out.", "known_error": "It usually reads low, and it failed its check on films. For about 55 bulk oxide glasses at room temperature, it gave a median 0.8 of the measured value, and 0.65 to 1.1 for eight in ten. About a quarter of those were measured as diffusivities, which we multiplied by our own heat capacities. For 19 oxide and nitride films the median was 0.8 too, but that range was 0.5 to 1.6, and it predicted the changes between one laboratory's films no better than assuming none. In–Zn and In–Ga–Zn oxides read 0.45 to 0.75, and no oxide of Hf or Zr could be checked. Other temperatures are nearly unchecked, and the cold values can be much lower still, as Si₃N₄'s was at 100 K.", "at_300_k_w_per_m_k": 0.629, "along_x_y_and_z_at_300_k_w_per_m_k": [0.593, 0.615, 0.681], "by_temperature_w_per_m_k": {"100 K": 0.323, "150 K": 0.444, "200 K": 0.53, "250 K": 0.589, "300 K": 0.629, "400 K": 0.678, "500 K": 0.704, "600 K": 0.719}}, "dielectric_response": {"method": "Perturbation theory in r²SCAN+rVV10 by our DFT code, on a shifted 2×2×2 mesh, with the ions' part from the harmonic modes at Γ. One soft mode can dominate that part in a cell.", "known_error": "These weren't themselves checked against measurements. In 356 oxide cells both constants were a median 2% above those of a method in VASP, whose static constant erred by about 25% against measured oxides. That one was 1.6 to 1.8 times too high for five of nine films with much La or Zr, and only 0.4 to 0.6 of the four highest measured constants, those of Nb₂O₅, SrTa₂O₆, LaLuO₃ and a bismuth borate.", "electronic_dielectric_constant": 4.78, "static_dielectric_constant": 25.9, "mean_born_charges_e": {"Ba": 2.89, "O": -2.68, "Pb": 3.03, "Zr": 5.12}}, "run_times": ["r²SCAN+rVV10 relaxation, perturbation theory with a field and Allen–Feldman sums in our DFT code (98 atoms): 666 s on 16 vCPUs (AMD EPYC)."]}